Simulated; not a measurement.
{"formula": "KNaGe2Br6", "space_group": "C2/c", "property": "relaxed structure and formation energy", "method": {"name": "r²SCAN+rVV10", "program": "dft"}, "notes": ["The hull is built from a list of measured and predicted phases of these elements, in the same method. Most of those were relaxed by a learned potential and then loosely by DFT, which in a few left the potential's cell as it was.", "A label such as Br1 counts that element's sites, in the structure's order.", "The formation energy is relative to bcc K, bcc Na, diamond Ge and solid Br₂.", "Our list of phases has no other structure of this formula, so none was compared.", "The gap of a halide in r²SCAN+rVV10 is typically 25 to 35% too narrow, by our tests."], "caution": "Some of these results are doubtful; see the notes after them.", "structure": {"cell": {"a": 13.448, "b": 11.96, "c": 8.353, "beta": 114.28}, "sites": [["K", "4e", 0, 0.0172, 0.25], ["Na", "4e", 0, 0.6769, 0.25], ["Ge", "8f", 0.1442, 0.3375, 0.2479], ["Br", "8f", 0.1528, 0.1734, 0.596], ["Br", "8f", 0.1436, 0.479, 1.0262], ["Br", "8f", 0.1358, 0.1684, 0.0585]], "relaxed_in": "r²SCAN+rVV10", "before_relaxation": {"source": "a calculated one from the Alexandria database", "space_group": "C2/c", "cell": {"a": 14.571, "b": 14.132, "c": 8.885, "beta": 117.14}, "sites": [["K", "4e", 0, 0.0756, 0.25], ["Na", "4e", 0, 0.7297, 0.25], ["Ge", "8f", 0.2018, 0.3693, 0.2814], ["Br", "8f", 0.1063, 0.1165, 0.6629], ["Br", "8f", 0.1211, 0.4205, 0.9792], ["Br", "8f", 0.1897, 0.1947, 0.2315]]}}, "values": {"formation_energy_eV_per_atom": -1.062, "energy_above_hull_meV_per_atom": 48, "cohesive_energy_eV_per_atom": 2.97, "band_gap_eV": 2.78, "gap_is_direct": false, "least_direct_gap_eV": 2.86, "density_g_per_cm3": 3.72, "volume_Å3_per_atom": 30.62, "magnetic_order": "none", "dimensions_of_bonding": 3, "is_polar": false, "nearest_neighbours_Å": {"Ge–Br": 2.5, "Na–Br": 2.98, "K–Br": 3.32}, "neighbours": {"K": "8 Br at 3.32 to 3.64 Å [KBr₈ cube]", "Na": "6 Br (2 at 2.98, 2 at 3.09 and 2 at 3.35 Å) [2 more Br at 3.97 Å]", "Ge": "4 Br (3 at 2.50 to 2.54 and 1 at 3.20 Å) [GeBr₃ trigonal pyramid; 1 more Br at 3.47 Å]", "Br1": "1 Ge at 2.50 Å, 2 K at 3.34 and 3.64 Å and 1 Na at 3.35 Å", "Br2": "2 Ge at 2.51 and 3.20 Å and 1 Na at 2.98 Å", "Br3": "1 Ge at 2.54 Å, 1 Na at 3.09 Å and 2 K at 3.32 and 3.40 Å"}, "shortest_distances_of_other_pairs_Å": {"Na–Ge": 3.8, "Ge–Ge": 3.89}, "lowest_mixture_of_other_formulas": [{"formula": "KGeBr3", "space_group": "P2_1/m", "share_of_atoms": 0.5, "formation_energy_eV_per_atom": -1.161, "structure_is_from": "the Materials Project"}, {"formula": "GeBr2", "space_group": "P2_1/c", "share_of_atoms": 0.3, "formation_energy_eV_per_atom": -0.563, "structure_is_from": "the Materials Project"}, {"formula": "NaBr", "space_group": "Fm-3m", "share_of_atoms": 0.2, "formation_energy_eV_per_atom": -1.8, "structure_is_from": "the Materials Project"}], "energy_above_that_mixture_meV_per_atom": 48}, "notes_on_the_results": {"notes": ["DFT reaches this structure both by itself and after a learned potential has taken the relaxation's first steps. No distortion of lower symmetry was looked for, except any that an order of spins or orbitals brings, so the crystal may be unstable against one.", "The crystal's relaxation moved far from the starting structure.", "Through its 6 Br, Na shares edges with 2 Ge, and corners with 4 Ge. Through its 4 Br, Ge shares an edge with 1 Na, and corners with 2 Na and 2 Ge (Ge–Br–Ge 179°). That count leaves out K.", "No moments survive from a start with parallel spins.", "The band gap is indirect, from the zone-boundary point k = (1, 0, 0) to Γ. The least direct gap lies at a point near k = (0, 0.38, 0). Here k is in the reciprocal axes of the conventional cell."], "on_the_method": {"known_error": "On compounds with a large volume per atom in our tests, it missed measured formation enthalpies by 0.06 eV per atom and volumes by 1.7% on average. Its competing phases and elements may have used any of our builds. Put on one zero, their energies agreed within 0.13 meV per atom in nine of ten, but about one magnetic run in fifty ended in another state."}}, "run_times": {"relaxation_and_ground_state": ["The learned potential PET-MAD, first guess at the structure, which DFT may not use (20 atoms): 16 s on 4 vCPUs (Intel Xeon).", "r²SCAN+rVV10 single point, 3 runs (20 atoms): from 8 s to 14 s (both of those: 12 k-points, spin-polarised) on 16 vCPUs (Intel Xeon), summing to 31 s.", "r²SCAN+rVV10 relaxation, 4 runs (20 atoms): from 6 s (12 k-points, 2 steps) to 39 s (12 k-points, 14 steps) on 16 vCPUs (Intel Xeon), summing to 83 s.", "r²SCAN+rVV10 single point with band energies, 2 runs (20 atoms, 18 k-points): 11 s (bands at 30 k-points) and 15 s (bands at 69 k-points) on 16 vCPUs (Intel Xeon).", "Together these used 38 vCPU-minutes."]}}